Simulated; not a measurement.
{"material": "amorphous In₂O₃", "defect": "Ca in place of In", "method": "These results are calculated by density functional theory, in the hybrid HSE06 unless a key names another functional. The film is modelled by 6 periodic cells, with no surface, which were chosen from 8 for a low energy and a wide gap. First the learned potential PET-MAD-S 1.6 quenched them from the melt at about 60 K/ps, with springs to keep hot anions from pairing. r²SCAN then aged each by keeping whichever of over 100 local disturbances lowered it, and r²SCAN+rVV10 relaxed it to zero stress. Plain r²SCAN then relaxed its atoms once more. Each site is a random In atom of a cell. The film only relaxes about the defect, and isn't melted or annealed with it, so an impurity that was there during growth may be bonded otherwise. Our plane-wave PAW DFT code relaxed each charge at fixed volume and spin, first in r²SCAN (500 eV) from distorted starts and from the neighbouring charges' structures, and then in HSE06 (450 eV) from the best of those, at the k-point (¼, ¼, ¼), with Γ too for the band edges. Spin–orbit coupling and zero-point motion are left out. Charged cells have Kumagai and Oba's correction, and vertical levels that of Gake et al., both in our own code, with the film's dielectric constants from perturbation theory in r²SCAN, at Γ in one to three of its cells.", "known_error": "In our tests, mostly on vacancies, H and main-group guests in oxides and nitrides, a site's thermodynamic level in HSE06 moved by 0.05 eV in VASP at the same structures (root mean square), by 0.2 in a cell four times as large, and by 0.2 with 60% more starts, which moved a mean of six sites by 0.1. Most hardly moved, and a few by 1 eV or more. Those starts moved HSE06's vertical levels by 0.4 eV, and formation energies in both HSE06 and r²SCAN by 0.2, apart from two sites in Si₃N₄. Where we compared them, HSE06's gaps of such cells lay from about 1.5 eV under measured ones (SiO₂ and AlN) to about 1 over (Nb₂O₅), so whether a level near an edge is in a real film's gap isn't settled.", "check_against_measurements": "In HSE06, eleven vertical levels in amorphous oxides were 0.9 eV from measured absorption, photoemission and detrapping energies (root mean square), which misses our bar of 0.6, though an absorption also has the attraction that these leave out. The error in a change was 1.2 eV, against 2.1 for predicting none. HSE06's thermodynamic levels in two silicate glasses failed against redox potentials in melts: under 80% of pairs were in order, and changes were worse than predicting none. A melt compensates each charge and these cells don't, and the errors follow the defect's charge, by about 1 eV for each unit.", "definitions": "A level is the Fermi level at which two relaxed charges are equal in energy, whatever barrier lies between them. A vertical level keeps the atoms of its first charge, and has no attraction between electron and hole. Each method's edges are its own highest filled and lowest empty levels of the same cell with nothing added. They can be tail states, and they and the film's own traps can lie on the miscoordinated atoms that a fast quench leaves. U is the level at which a charge gains an electron less that at which it loses one. It is given only at sites where every carrier is on or beside the defect, and the spin on the Ca changes in both steps with no bond between anions made or broken, so its mean needn't be the difference of the mean levels. A carrier counts as spread if under about half of it lies in a sphere of 15 atoms' volume. So small a cell can't hold a shallow, hydrogen-like state. A state with no unpaired electron is spin-restricted. Each method has its own state of each charge, which is the lowest that it found, except that one with a spread carrier has to be 0.7 eV lower to count, and one with a carrier trapped elsewhere 0.5 eV. Charges that weren't tried can be lower, as the film itself can trap further carriers. A bond is any contact within 0.45 Å of the covalent radii's sum that no third atom bridges at over 80°. Formation energies have the Fermi level at the method's own valence edge, and exchange atoms with fcc Ca and tetragonal In. They leave out what the glass itself gained, where undoing the defect shows a gain. If the Ca held all the change, its formal valence would be the charge plus 3. An atom's spin or share is that in its Voronoi cell.", "charges_tried": ["0", "−1"], "site": "4 of 6", "place_angstrom": [0.46, 5.95, 7.73], "bonds_of_the_In_that_was_there_in_r2scan": "O at 2.05, O at 2.05, O at 2.08, O at 2.18, O at 2.37 Å", "the_host_cells_atoms_by_number_of_bonds_in_r2scan": {"In": {"5": 16, "6": 25, "7": 1}, "O": {"3": 15, "4": 48}}, "structure_before_relaxing_made_from_the_r2scan_host": {"lattice_angstrom": [[11.065, -0.025, -0.082], [-0.024, 11.405, -0.085], [-0.082, -0.088, 11.053]], "positions_angstrom": {"In1": [8.84, 1.53, 5.08], "In2": [5.05, 3.74, 8.71], "In3": [10.46, 8.5, 9.75], "In4": [7.04, 4.01, 0.15], "In5": [0.55, 2.25, 2.66], "In6": [8.77, 4.31, 2.78], "In7": [9.03, 1.55, -0.04], "In8": [5.13, 9.48, 7.34], "In9": [0.95, 8.67, 1.76], "In10": [2.78, 7.56, 5.02], "In11": [10.3, 5.1, -0.12], "In12": [3.5, 0.3, 2.47], "In13": [4.04, 6.33, 2.35], "In14": [6.45, 11.08, 4.79], "In15": [0.79, 10.84, 4.86], "In16": [10.57, 0.5, 8.07], "In17": [8.68, 9.42, 6.64], "In18": [0.68, 5.56, 2.95], "In19": [6.05, 3.69, 5.42], "In20": [9.14, 5.66, 5.47], "In21": [1.12, 0.3, 11.08], "In22": [3.44, 1.23, 5.98], "In23": [7.94, 6.73, 8.48], "In24": [7.13, 9.77, 10.16], "In25": [9.36, 10.49, 2.14], "In26": [3.61, 3.4, 1.03], "In27": [8.83, 3.24, 8.22], "In28": [1.51, 9.59, 7.67], "In29": [0.26, 3.2, 5.63], "In30": [6.09, 9.17, 1.9], "In31": [4.16, 6.69, 7.74], "In32": [2.34, 1.89, 8.66], "In33": [6.37, 7.32, 4.93], "In34": [6.74, 1.19, 2.37], "In35": [3.03, 4.42, 5.59], "In36": [4.85, 0.81, 10.42], "In37": [8.91, 7.4, 1.44], "In38": [6.61, 1.07, 7.85], "In39": [2.28, 6.29, -0.33], "In40": [5.52, 6.6, 10.56], "In41": [3.27, 9.35, 10.58], "O42": [2.46, 5.11, 1.43], "O43": [6.79, 9.26, 5.71], "O44": [5.92, 10.83, 8.83], "O45": [1.77, 0.32, 7.19], "O46": [2.2, 1.81, 1.49], "O47": [1.46, 8.16, 10.7], "O48": [3.85, 5.66, 9.51], "O49": [8.24, 0.14, 3.56], "O50": [5.25, 4.88, 1.05], "O51": [11.07, 9.81, 3.15], "O52": [3.38, 8.84, 8.47], "O53": [11.06, 6.64, 1.18], "O54": [1.44, 3.82, 3.94], "O55": [8.21, 5.45, 1.16], "O56": [10.47, 10.43, 6.42], "O57": [7.01, 3.02, 7.22], "O58": [8.24, 7.32, 6.39], "O59": [6.63, 5.13, 9.47], "O60": [3.58, 2.87, 10.08], "O61": [9.71, 6.15, 3.46], "O62": [7.8, 11.31, 0.62], "O63": [2.48, 11.9, 4.15], "O64": [3.86, 5.81, 4.33], "O65": [0.76, 5.15, 9.63], "O66": [1.99, 7.34, 3.07], "O67": [10.56, 0.79, 1.21], "O68": [7.02, 8.07, 0.27], "O69": [0.31, 10.41, 9.38], "O70": [11.19, 5.28, 5.73], "O71": [10.65, 3.9, 1.74], "O72": [10.04, 2.18, 6.87], "O73": [2.97, 0.06, 9.98], "O74": [0.15, 7.96, 7.95], "O75": [4.93, 11.21, 6.18], "O76": [8.68, 1.02, 8.98], "O77": [7.92, 2.69, 1.58], "O78": [5.33, 7.76, 3.17], "O79": [5.12, 10.16, 11.28], "O80": [4.01, 7.57, 0.57], "O81": [4.88, 1.68, 1.44], "O82": [0.49, 1.75, 9.63], "O83": [9.27, 5.19, 7.66], "O84": [5.41, 10.93, 2.96], "O85": [4.22, 2.85, 4.88], "O86": [8.98, 3.46, 10.27], "O87": [7.91, 0.17, 6.43], "O88": [4.85, 4.81, 6.9], "O89": [4.44, 1.85, 7.85], "O90": [9.27, 6.75, 10.09], "O91": [8.03, 8.84, 2.69], "O92": [10.06, 9.13, 0.68], "O93": [2.37, 6.24, 6.73], "O94": [9.25, 3.55, 4.64], "O95": [10.9, 1.33, 4.36], "O96": [4.63, 7.86, 6.05], "O97": [5.95, 7.7, 8.6], "O98": [6.3, 2.27, 9.95], "O99": [6.77, 1.96, 4.41], "O100": [7.1, 5.35, 4.65], "O101": [8.53, 9.07, 8.74], "O102": [2.01, 3.03, 6.82], "O103": [2.29, 10.34, 1.26], "O104": [1.96, 9.29, 5.66], "Ca105": [0.46, 5.95, 7.73]}}, "gap_in_hse06_ev": 2.11, "gap_in_r2scan_ev": 1.12, "levels": [{"charges": "0/−1", "above_valence_edge_in_hse06_ev": 1.16, "below_conduction_edge_in_hse06_ev": 0.95, "above_valence_edge_in_r2scan_ev": 0.47, "notes_on_hse06": ["Here the spin changes on the atoms beside the Ca, and hardly on the Ca itself."]}], "vertical_levels": [{"from_charge": "0", "to_charge": "−1", "above_valence_edge_in_hse06_ev": 2.45, "below_conduction_edge_in_hse06_ev": -0.34, "notes_on_hse06": ["Here it lies within the conduction band."]}, {"from_charge": "−1", "to_charge": "0", "above_valence_edge_in_hse06_ev": 0.03, "below_conduction_edge_in_hse06_ev": 2.09}], "gained_by_the_glass_itself_in_r2scan_ev": 0.3, "states_in_hse06": [{"charge": "0", "unpaired_electrons": 1, "carriers": "on or beside the defect", "lowest_of_the_charges_tried_at_fermi_levels": "below 1.16 eV", "formation_energy_in_r2scan_ev": -1.8, "bonds_of_the_added_Ca": "O at 2.29, O at 2.31, O at 2.32, O at 2.33, O at 2.56, O at 2.64 Å", "atoms_with_most_spin": [{"atom": "O74", "spin": 0.88, "from_the_added_atom_angstrom": 2.3, "bonds": "In at 2.21, In at 2.22, Ca at 2.29 Å"}], "other_minima": [{"uncorrected_energy_over_this_in_hse06_ev": 0.29, "unpaired_electrons": 1}], "unpaired_electrons_tried_in_either_method": [1], "starts": {"HSE06": 4, "r²SCAN": 12}, "largest_force_ev_per_angstrom": 0.022, "relaxed_positions_of_atoms_that_moved_over_0.15_angstrom": {"In1": [8.91, 1.56, 5.29], "In2": [4.92, 3.65, 8.81], "In6": [8.5, 4.25, 2.84], "In7": [8.78, 1.52, -0.03], "In8": [5.35, 9.29, 7.48], "In9": [0.74, 8.64, 1.92], "In10": [2.92, 7.6, 4.93], "In11": [10.15, 5.23, 0.04], "In12": [3.48, 0.21, 2.3], "In14": [6.85, 10.51, 4.64], "In16": [10.39, 0.24, 8.23], "In17": [8.97, 9.3, 6.66], "In18": [0.81, 5.49, 3.11], "In19": [6.15, 3.84, 5.64], "In22": [3.8, 0.89, 5.89], "In23": [8.01, 6.37, 8.26], "In24": [7.43, 9.54, 10.1], "In25": [9.25, 10.69, 2.12], "In27": [8.96, 3.04, 8.23], "In28": [1.72, 9.72, 7.63], "In30": [5.96, 9.43, 1.88], "In31": [3.99, 6.55, 7.59], "In32": [2.26, 1.9, 8.48], "In33": [6.3, 7.09, 4.76], "In34": [6.41, 1.68, 2.74], "In35": [3.15, 4.26, 5.43], "In37": [8.63, 7.48, 1.83], "In38": [6.62, 0.84, 7.74], "In41": [3.05, 9.34, 10.64], "O43": [7.11, 8.8, 5.8], "O44": [6.0, 10.72, 9.01], "O45": [2.1, 0.35, 7.04], "O47": [1.32, 8.02, 10.92], "O49": [8.07, 0.6, 3.63], "O50": [5.21, 4.96, 0.89], "O51": [10.87, 9.89, 3.25], "O53": [10.69, 6.73, 1.8], "O54": [1.65, 3.68, 3.93], "O56": [10.77, 10.36, 6.52], "O57": [7.36, 2.56, 6.8], "O58": [9.41, 7.34, 6.87], "O60": [3.32, 2.99, 9.97], "O61": [8.15, 6.36, 3.68], "O62": [7.75, 11.14, 0.53], "O63": [2.66, 11.75, 4.09], "O64": [4.31, 5.71, 4.28], "O65": [0.65, 5.18, 9.94], "O67": [10.44, 0.86, 1.15], "O68": [6.93, 8.14, 0.47], "O69": [0.53, 10.3, 9.42], "O70": [11.15, 5.45, 5.07], "O71": [10.54, 4.01, 1.99], "O72": [10.23, 2.0, 6.9], "O74": [0.64, 7.86, 8.17], "O75": [5.38, 10.99, 6.19], "O77": [7.79, 2.62, 1.46], "O78": [5.22, 7.96, 3.17], "O79": [4.63, 10.36, 11.65], "O82": [0.44, 1.63, 9.5], "O83": [9.42, 4.87, 7.53], "O84": [5.46, 11.18, 3.17], "O85": [4.47, 2.64, 5.03], "O87": [8.11, -0.12, 6.34], "O88": [4.71, 4.62, 7.0], "O89": [4.56, 1.71, 7.85], "O90": [9.23, 6.79, 9.93], "O91": [7.81, 9.28, 2.92], "O92": [9.84, 9.07, 0.78], "O93": [2.4, 6.14, 6.35], "O97": [6.38, 7.85, 8.75], "O99": [6.73, 3.48, 3.7], "O100": [7.1, 5.7, 6.15], "O101": [8.99, 9.61, 8.77], "O102": [1.81, 3.42, 6.95], "O103": [2.0, 10.34, 1.27], "Ca105": [0.55, 5.63, 7.66]}}, {"charge": "−1", "unpaired_electrons": 0, "lowest_of_the_charges_tried_at_fermi_levels": "above 1.16 eV", "formation_energy_in_r2scan_ev": -1.34, "correction_included_in_hse06_ev": 0.16, "bonds_of_the_added_Ca": "O at 2.14, O at 2.33, O at 2.37, O at 2.44, O at 2.52, O at 2.64 Å", "unpaired_electrons_tried_in_either_method": [0], "starts": {"HSE06": 1, "r²SCAN": 8}, "largest_force_ev_per_angstrom": 0.006, "relaxed_positions_of_atoms_that_moved_over_0.15_angstrom": {"In1": [8.95, 1.55, 5.3], "In2": [4.91, 3.67, 8.79], "In3": [10.64, 8.41, 9.76], "In6": [8.5, 4.24, 2.83], "In7": [8.8, 1.53, -0.02], "In8": [5.43, 9.27, 7.5], "In9": [0.73, 8.66, 1.95], "In10": [2.99, 7.61, 4.88], "In11": [10.14, 5.24, 0.03], "In12": [3.49, 0.24, 2.32], "In14": [6.86, 10.5, 4.64], "In16": [10.42, 0.2, 8.25], "In17": [9.0, 9.27, 6.65], "In18": [0.81, 5.5, 3.11], "In19": [6.15, 3.82, 5.66], "In22": [3.81, 0.88, 5.92], "In23": [8.02, 6.36, 8.26], "In24": [7.54, 9.51, 10.11], "In25": [9.25, 10.69, 2.12], "In27": [9.02, 3.02, 8.24], "In28": [1.74, 9.61, 7.63], "In30": [5.95, 9.41, 1.9], "In31": [3.85, 6.59, 7.61], "In32": [2.29, 1.86, 8.49], "In33": [6.27, 7.07, 4.77], "In34": [6.41, 1.69, 2.76], "In35": [3.18, 4.25, 5.42], "In36": [4.95, 0.68, 10.44], "In37": [8.63, 7.49, 1.83], "In38": [6.65, 0.83, 7.74], "In40": [5.57, 6.71, 10.44], "In41": [3.05, 9.36, 10.65], "O43": [7.1, 8.79, 5.81], "O44": [6.08, 10.72, 9.03], "O45": [2.14, 0.27, 7.08], "O47": [1.36, 8.03, 11.06], "O49": [8.09, 0.6, 3.63], "O50": [5.21, 4.95, 0.89], "O51": [10.87, 9.91, 3.27], "O52": [3.6, 8.82, 8.58], "O53": [10.67, 6.74, 1.83], "O54": [1.66, 3.7, 3.93], "O56": [10.79, 10.35, 6.52], "O57": [7.39, 2.54, 6.8], "O58": [9.36, 7.29, 6.83], "O60": [3.3, 3.03, 9.94], "O61": [8.11, 6.36, 3.66], "O62": [7.77, 11.15, 0.52], "O63": [2.67, 11.77, 4.11], "O64": [4.33, 5.71, 4.25], "O65": [0.62, 5.19, 9.91], "O68": [6.95, 8.14, 0.49], "O69": [0.57, 10.33, 9.48], "O70": [11.11, 5.46, 5.06], "O71": [10.54, 4.01, 1.99], "O72": [10.27, 1.98, 6.9], "O74": [0.92, 7.86, 8.33], "O75": [5.4, 10.98, 6.21], "O77": [7.78, 2.62, 1.46], "O78": [5.16, 7.99, 3.21], "O79": [4.64, 10.37, 11.67], "O82": [0.45, 1.64, 9.5], "O83": [9.4, 4.85, 7.52], "O84": [5.47, 11.19, 3.17], "O85": [4.5, 2.62, 5.02], "O87": [8.14, -0.14, 6.34], "O88": [4.69, 4.66, 7.0], "O89": [4.59, 1.72, 7.85], "O90": [9.26, 6.81, 9.91], "O91": [7.8, 9.29, 2.93], "O92": [9.82, 9.07, 0.77], "O93": [2.38, 6.13, 6.27], "O97": [6.49, 7.88, 8.78], "O99": [6.74, 3.49, 3.71], "O100": [7.08, 5.67, 6.14], "O101": [9.07, 9.61, 8.75], "O102": [1.9, 3.3, 6.89], "O103": [2.02, 10.38, 1.3], "O104": [2.1, 9.29, 5.58]}}]}